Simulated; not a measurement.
{"formula": "Ba7Ti(BO3)6", "space_group": "R-3", "property": "dielectric response", "method": {"name": "r²SCAN perturbation theory, at 0 K", "program": "dft", "known_error": "In our tests against measurements, in r²SCAN, electronic permittivities under 5, in transition metals' compounds, were typically 10% off (4 crystals), and static ones under 20 were 4% off (85, mostly measured at room temperature)."}, "notes": ["The indices and the reflectance, at normal incidence, hold well below the gap and above the vibrations, and the polarisability is by Clausius and Mossotti's relation. A single permittivity is a mean over directions, and the single index and the reflectance follow from the mean electronic permittivity. The principal indices are listed lowest first, and the birefringence is their spread.", "Tensors have x along a and y in the plane of a and b, and a Born tensor is that of the atom at its site's listed position, with a row for each direction of the field. An element's sites are numbered in the structure's order.", "The listed frequencies are harmonic, at Γ and transverse, with each degenerate set given once. Stability away from Γ wasn't calculated.", "The remaining notes are on the crystal's structure and ground state.", "In a wide-gap oxide of Ti, V, Nb, Ta, Mo or W, the gap in r²SCAN is typically 0 to 15% below the measured edge of absorption, by our tests."], "values": {"static_permittivity": 13.8, "electronic_permittivity": 3.29, "ionic_permittivity": 10.5, "refractive_index": 1.81, "principal_refractive_indices": [1.805, 1.805, 1.831], "birefringence": 0.025, "reflectance_below_the_gap": 0.084, "electronic_polarisability_Å3_per_formula_unit": 48.7, "static_permittivity_tensor": [[13.6, 0, 0], [0, 13.6, 0], [0, 0, 14.1]], "electronic_permittivity_tensor": [[3.26, 0, 0], [0, 3.26, 0], [0, 0, 3.35]], "born_charges_e": [{"site": "Ba1", "mean": 2.78, "tensor": [[2.49, -0.06, 0], [0.06, 2.49, 0], [0, 0, 3.35]]}, {"site": "Ba2", "mean": 2.7, "tensor": [[2.83, 0.35, 0.22], [0.31, 2.79, 0.12], [0.25, -0.06, 2.48]]}, {"site": "Ti", "mean": 5.29, "tensor": [[5.33, 0.07, 0], [-0.07, 5.33, 0], [0, 0, 5.21]]}, {"site": "B", "mean": 2.17, "tensor": [[2.35, -0.8, -0.18], [-0.78, 1.44, -1.3], [-0.31, -0.91, 2.71]]}, {"site": "O1", "mean": -1.99, "tensor": [[-2.21, 0.45, -0.19], [0.58, -2.07, 0.48], [-0.27, 0.43, -1.7]]}, {"site": "O2", "mean": -2.2, "tensor": [[-1.59, 0.33, -0.23], [0.35, -2.31, 1.16], [-0.31, 1.29, -2.7]]}, {"site": "O3", "mean": -2.02, "tensor": [[-1.87, -0.06, 0.1], [-0.19, -1.98, -0.32], [-0.14, -0.29, -2.21]]}], "infrared_active_frequencies_cm-1": [63, 65, 73, 85, 113, 116, 137, 145, 165, 173, 190, 203, 237, 237, 253, 267, 297, 297, 337, 343, 552, 555, 606, 620, 739, 745, 897, 910, 1119, 1147, 1298, 1317], "permittivity_that_each_adds": [0.72, 0.64, 0.54, 0.08, 0.39, 0.41, 1.19, 2.61, 0.78, 0.02, 0.23, 0.01, 0.09, 0.02, 0.55, 0.0, 0.48, 0.04, 0.41, 0.66, 0.01, 0.05, 0.0, 0.01, 0.06, 0.0, 0.06, 0.02, 0.19, 0.08, 0.14, 0.0], "other_optical_frequencies_cm-1": [59, 74, 87, 96, 98, 126, 152, 153, 177, 188, 199, 210, 260, 269, 275, 305, 326, 342, 555, 558, 611, 621, 752, 759, 910, 942, 1118, 1236, 1304, 1308], "highest_polar_longitudinal_frequency_cm-1": 1348}, "structure": {"cell": {"a": 13.055, "c": 9.579}, "sites": [["Ba", "3a", 0, 0, 0], ["Ba", "18f", 0.0403, 0.4707, 0.3031], ["Ti", "3b", 0, 0, 0.5], ["B", "18f", 0.0595, 0.1908, 0.2521], ["O", "18f", 0.0079, 0.2544, 0.2098], ["O", "18f", 0.0362, 0.1411, 0.388], ["O", "18f", 0.0386, 0.8633, 0.1707]], "relaxed_in": "r²SCAN", "starting_structure": "a guess, made by putting other elements into another crystal's structure, and relaxing or resizing it with learned potentials"}, "ground_state": {"method": "r²SCAN", "program": "dft", "energy_above_hull_meV_per_atom": 0, "magnetic_order": "none"}, "notes_on_the_results": {"notes": ["Of the 10.5 that the ions add to the mean permittivity, 2.61 comes from the vibration at 145 cm⁻¹ (kinetic energy 63% O and 23% Ba) and 1.19 from that at 137 cm⁻¹ (54% O and 31% Ba). The lowest vibration that adds 0.1 or more is at 63 cm⁻¹ (89% Ba), and adds 0.72. The polar vibrations' mean frequency, weighted by what each adds and taken over inverse squares, is 118 cm⁻¹.", "The lowest optical vibration's kinetic energy is 86% Ba and 12% O, and the highest one's 74% B and 26% O.", "The structure's symmetry forbids piezoelectricity."]}, "run_times": {"this_property": ["r²SCAN DFPT Γ-point phonons, permittivity and Born charges with their ground state (32 atoms, 3×3×3 k-mesh, further k-points of its own for the field's response): 65 s on 16 vCPUs (AMD EPYC)."]}}